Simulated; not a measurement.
{"formula": "Lu3PSe2", "space_group": "P-3m1", "property": "band gap", "method": {"name": "HSE06, without phonons or spin–orbit coupling", "program": "dft", "known_error": "In our tests HSE06 closed several narrow gaps, of up to 0.3 eV, and an optical one of 0.75 eV. A zero can also be false where the real crystal has a lower symmetry."}, "notes": ["The calculation keeps the crystal's symmetry, so it could miss a gap that needs orbitals or charges to order, or atoms to pair."], "structure": {"cell": {"a": 3.934, "c": 9.738}, "sites": [["Lu", "1a", 0, 0, 0], ["Lu", "2d", "1/3", "2/3", 0.351], ["P", "1b", 0, 0, 0.5], ["Se", "2d", "1/3", "2/3", 0.8315]], "relaxed_in": "r²SCAN", "starting_structure": "a calculated one from the Open Quantum Materials Database"}, "values": {"band_gap_eV": 0.0}, "ground_state": {"method": "r²SCAN", "program": "dft", "energy_above_hull_meV_per_atom": 27, "band_gap_eV": 0.0, "magnetic_order": "none"}, "notes_on_the_results": {"notes": ["The remaining notes are on the crystal's structure and ground state.", "The crystal lies 27 meV per atom above another structure of this formula, one built by analogy with a form of Sc₃PSe₂, in space group C2/m."]}, "run_times": {"this_property": ["HSE06 single point with band energies (6 atoms, 144 k-points, bands at 6 k-points): 82 s on 16 vCPUs (AMD EPYC)."]}}